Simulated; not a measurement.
{"formula": "TaFeCo2", "space_group": "P4/mmm", "property": "magnetocrystalline anisotropy and orbital moments", "method": {"name": "r²SCAN with spin–orbit coupling, in the projected form, by second variation, summed by tetrahedra", "program": "dft", "known_error": "On 20 ferromagnetic metals in our tests, given their measured structures and orders, it had the measured easy direction for 16 and the anisotropy constant within a factor of two for 10, but another order can reverse its sign. r²SCAN has no unique form for spins that can tilt. On 60 random magnets with small cells, in the DFT code but with smearing, older PAW data and coarser k-meshes, the spin–orbit part in its multicollinear form, which we trust less, differed from the projected form's by a median of 21%, and had the other sign for 6. In the projected form, second variation came within 10% of self-consistent runs for 56 of the 58 of those that had both."}, "notes": ["With so heavy an element, second variation can be a third off a self-consistent result.", "The anisotropy is for 0 K, and includes the dipolar energy. We haven't tested the orbital moments against measurements.", "The remaining notes are on the crystal's structure and ground state.", "r²SCAN puts the magnetic metals Cr, Fe and Co too low in energy beside many of their compounds, so one that has been made can seem unstable, most of all where that element is among its competing phases.", "r²SCAN can give a metal moments that are too large, or that the real one lacks, and can choose the wrong order."], "structure": {"cell": {"a": 3.741, "c": 3.484}, "sites": [["Ta", "1a", 0, 0, 0], ["Fe", "1c", 0.5, 0.5, 0], ["Co", "2e", 0, 0.5, 0.5]], "relaxed_in": "r²SCAN", "starting_structure": "a calculated one from the Alexandria database"}, "values": {"anisotropy_constant_MJ_per_m3": -1.4, "anisotropy_energy_meV_per_magnetic_atom": -0.14, "easy_plane_at_right_angles_to": "c", "direction_is_clear_of_the_k_point_error": true, "field_that_turns_it_out_of_the_plane_T": 5.2, "spin_magnetisation_T": 0.68, "orbital_moments_μB": {"spins along c": {"Ta": -0.019, "Fe": 0.06, "Co": 0.027}, "spins along a": {"Ta": -0.014, "Fe": 0.046, "Co": 0.031}}}, "ground_state": {"method": "r²SCAN", "program": "dft", "energy_above_hull_meV_per_atom": 181, "magnetic_order": "ferromagnetic"}, "notes_on_the_results": {"notes": ["Spin–orbit coupling is added to the collinear state by second variation. In r²SCAN the spin moments within atomic spheres are Ta −0.35, Fe 2.33, Co 0.66 μB. The magnetic atoms are taken to be those of Fe and Co.", "The spins lie in the plane at right angles to c. Along c they cost 0.142 meV per magnetic atom more, so K = −1.40 MJ/m³, to within about 0.08 from the k-points and how they are summed.", "In meV per magnetic atom, the energy along a less that along c is made of −0.144 from spin–orbit coupling in second variation with smearing, −0.008 from removing the smearing and +0.010 from the dipolar fields between the atoms (without a sample's shape). Half the change in each element's spin–orbit energy is Ta −0.147, Fe +0.001, Co −0.004. That splits what two elements cause together equally between them, and would add up to the first part if second order were exact.", "Orbital moments are means over a site's atoms, projected on orthogonalised (Löwdin) atomic orbitals, in second variation, and positive where parallel to the atom's spin.", "As a magnet it has no easy axis, and so no magnetic hardness.", "The dipolar part is summed over the spin density of the run without spin–orbit coupling. It leaves out each atom's field on itself, taking an atom to be all the points that lie nearest to it.", "In its projected form, r²SCAN sees the spin density only along the direction that is being tested, so a tilt of the spins away from that direction has no exchange field.", "The finest k-mesh has 23,328 points. The directions' energies are summed on it by tetrahedra, which have no smearing but converge more slowly with the k-mesh. The density, the spin and orbital moments and the elements' shares have a Gaussian smearing of 0.1 eV. The PAW data and the cutoff, of 561 eV, are the defaults of the DFT code."]}, "run_times": {"this_property": ["r²SCAN single point (4 atoms, 864 k-points, spin-polarised): 41 s on 4 vCPUs (Intel Xeon).", "NumPy and SciPy, dipolar sum over the spin density: 4 s on 4 vCPUs (Intel Xeon).", "r²SCAN single point with force-theorem magnetic anisotropy, continued from the converged state, 2 runs (4 atoms, 864 k-points, spin-polarised): 5.4 min (6,912-point k-mesh for the non-self-consistent bands) and 9.7 min (23,328-point k-mesh for the non-self-consistent bands) on 4 vCPUs (Intel Xeon).", "Together these used 64 vCPU-minutes."]}}